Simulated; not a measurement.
{"formula": "FrBr2", "space_group": "I4/mmm", "property": "refractive index and optical absorption", "method": {"name": "r²SCAN+rVV10 by independent particles, moved to HSE06's gap, without excitons, local fields, phonons or spin–orbit coupling", "program": "dft", "known_error": "In our tests on 54 crystals with direct gaps over 1.2 eV, it missed the refractive index measured below the gap by 3% on average, while Abbe numbers were about a quarter too high, and absorption near the edge was often only half the measured."}, "notes": ["Local fields, which are strong in a molecule or a molecular ion, would lower the index most along its bonds, and can halve the birefringence.", "The onsets share the error of HSE06's gap. In our tests on 150 semiconductors to which it gave 1 to 4 eV, HSE06 missed the measured gap by 0.3 eV on average, and was up to about 1 eV too narrow in ionic ones.", "Coordinates of k are in the reciprocal axes of the conventional cell.", "The remaining notes are on the crystal's structure and ground state.", "Nearly all the compounds of Fr from which the hull is built are copies of like elements' compounds, so a missing competing phase is likelier than usual.", "The gap of a halide in r²SCAN+rVV10 is typically 25 to 35% too narrow, by our tests."], "caution": "Some of these results are doubtful; see the notes after them.", "structure": {"cell": {"a": 4.938, "c": 21.842}, "sites": [["Fr", "4e", 0, 0, 0.1422], ["Br", "4e", 0, 0, 0.3089], ["Br", "4e", 0, 0, 0.4427]], "relaxed_in": "r²SCAN+rVV10", "starting_structure": "a guess, made by putting other elements into another crystal's structure, with its cell estimated from like compounds, by learned potentials and a fit to DFT's volumes"}, "values": {"refractive_index_at_long_wavelengths": 2.11, "electronic_permittivity": 4.44, "refractive_index_at_589_nm": 2.54, "refractive_index_at_589_nm_by_polarisation": {"across c": 1.68, "along c": 3.71}, "birefringence_at_long_wavelengths": 1.151, "birefringence_at_589_nm": 2.027, "abbe_number": null, "onset_of_direct_absorption_at_1_per_μm_eV": 2.64, "onset_above_band_gap_eV": 0.02, "onset_of_direct_absorption_at_10_per_μm_eV": 2.65, "direct_absorption_at_589_nm_per_μm": 0, "efficiency_of_an_ideal_solar_cell_0.5_μm_thick_by_direct_absorption_percent": 9.8}, "ground_state": {"method": "r²SCAN+rVV10", "program": "dft", "energy_above_hull_meV_per_atom": 30, "magnetic_order": "none"}, "notes_on_the_results": {"notes": ["Every transition is moved up by 0.50 eV, which makes the least direct gap 2.64 eV, as in HSE06. That is also its band gap, to within 0.02 eV.", "The transition across r²SCAN+rVV10's least direct gap, at the zone-boundary point k = (0, 0, 1), is allowed: its Kane energy 2|p|²/m is 4.13 eV, as a mean over polarisations (0.00 across c and 12 along c).", "Some polarisation reaches 1 per μm at 2.64 eV, and at 2.90 eV all of them do, a spread of 0.25 eV. By axis, it is first reached at 2.90 eV across c and 2.64 eV along c.", "Up to 10 eV, the mean ε₂, smoothed by 0.1 eV, has peaks of 21 at 3.0 eV, 3.6 at 8.5 eV and 3.6 at 9.4 eV.", "The mean index rises by 0.9103 from 656 to 486 nm, for an Abbe number of 1.7, which doesn't count, since the crystal absorbs at or near those wavelengths.", "Sunlight (AM1.5G) offers 4.8 mA/cm² above the band gap of 2.62 eV, of which a film 500 nm thick on a mirror, with no reflection at its front, absorbs 4.6. With only the radiative loss of a perfect absorber with that gap, a film's efficiency would be 9.8%.", "Spin–orbit coupling, which is left out, narrows the least direct gap by 0.09 eV, and may move the onsets by as much.", "The remaining notes are on the crystal's structure and ground state.", "The crystal's relaxation began in space group P-1 with 6 atoms in the primitive cell, and ended within 0.03 Å of the higher symmetry of space group I4/mmm."]}, "run_times": {"this_property": ["HSE06 single point with band energies (6 atoms, 50 k-points, bands at 9 k-points): 47 s on 16 vCPUs (Intel Xeon).", "r²SCAN+rVV10 single point with independent-particle optics, 2 runs (6 atoms, 72 k-points): 35 s (1 k-point for the optics, 15 empty bands) and 6.0 min (45 empty bands, k·p interpolation between the k-points) on 4 vCPUs (AMD EPYC).", "Together these used 39 vCPU-minutes."]}}